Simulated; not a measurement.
{"formula": "Mo3S4", "space_group": "R-3", "property": "vacancy", "of": {"defect": "S vacancy", "site": ["S", "6c", 0, 0, 0.2206], "charge": 0}, "method": {"name": "r²SCAN supercell, relaxed in a fixed cell", "program": "dft", "known_error": "In 25 pure metals the vacancy's energy was 0.3 eV from the measured one on average and up to 1.1 eV off; no alloy or metallic compound was checked, and of magnetic compounds only two oxides, whose O vacancies were 0.3 and 0.9 eV too high."}, "notes": ["It is in a supercell of 56 atoms that repeats every 11.0 Å.", "In the compound the chemical potential of S is at most its element's, and wherever it is lower, the vacancy costs less by as much.", "An element's sites are numbered in the order in which the structure lists them."], "values": {"formation_energy_with_its_atom_put_in_its_element_eV": 2.74, "the_same_with_no_atom_moved_eV": 2.93, "element_as": "orthorhombic S₈ (space group Fddd)", "change_of_net_moment_muB": 0.0}, "structure": {"cell": {"a": 9.243, "c": 10.955}, "sites": [["Mo", "18f", 0.0137, 0.1743, 0.3896], ["S", "6c", 0, 0, 0.2206], ["S", "18f", 0.019, 0.3785, 0.2476]], "relaxed_in": "r²SCAN", "starting_structure": "a measured one from the Crystallography Open Database"}, "ground_state": {"method": "r²SCAN", "program": "dft", "energy_above_hull_meV_per_atom": 51, "magnetic_order": "none"}, "notes_on_the_results": {"notes": ["Of the sites that DFT relaxed, the cheapest is S1.", "Relaxing moves the nearest atoms: 3 Mo by 0.10 Å outwards.", "A learned potential (PET-OMat) gave DFT its first guesses, and found no other low minimum by pushing the atoms around this vacancy. Also relaxed: S2, 0.43 eV higher (its largest move is S's 0.20 Å). That comparison is only on the relaxation's coarser k-points."]}, "run_times": {"this_property": ["The learned potential PET-OMat, relaxations of a supercell with a vacancy (55 atoms, 2 defect positions): 28 s on 16 vCPUs (AMD EPYC).", "r²SCAN relaxation in a fixed cell, 3 runs (3×3×3 k-mesh): from 40 s (55 atoms, 7 steps) to 98 s (55 atoms, 9 steps) on 16 vCPUs (AMD EPYC), summing to 3.3 min.", "r²SCAN single point, 8 runs: from 13 s (14 atoms, 640 k-points) to 2.6 min (55 atoms, 3×3×3 k-mesh, spin-polarised) on 16 vCPUs (AMD EPYC), summing to 8.5 min.", "r²SCAN single point (14 atoms, 108 k-points): 9 s on 4 vCPUs (AMD EPYC).", "Together these used 3.3 vCPU-hours.", "Its runs, timed or not, include those on the perfect crystal, but not any shared ones behind its element's energy."]}}